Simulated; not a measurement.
{"formula": "V2Ru", "space_group": "I4/mmm", "property": "surface energy and work function", "of": {"face": "(1 0 1)", "termination": "V, with Ru at 0.93 Å beneath it as cut"}, "method": {"name": "r²SCAN on a slab", "program": "dft", "known_error": "In our r²SCAN tests, work functions were 0.2 eV too low on average and up to 0.7 (37 faces of 16 crystals), and five elements' mean surface energies within 21% of measurement; compounds' are untested."}, "notes": ["The surface stress is rough: in our test on one face of a metal, it went from 0.8 to 1.9 N/m with the mesh and the thickness.", "The cut breaks 35.6 V–V (2.55 to 3.05 Å), 28.4 V–Ru (2.59 Å) and 7.1 Ru–Ru (2.96 Å) bonds per nm², for the two new faces together.", "The slab is bare and stoichiometric. A learned potential (PET-OMat) chose its cut and starting positions, from which r²SCAN relaxed it. A reconstruction may have been missed, and no other thickness was tried."], "values": {"surface_energy_J_per_m2": 3.18, "work_function_eV": 3.7, "tensile_surface_stress_averaged_over_directions_N_per_m": 2.5, "outer_atoms_move_out_from_slab_middle_A": {"V": -0.18}}, "structure": {"cell": {"a": 2.961, "c": 9.026}, "sites": [["V", "4e", 0, 0, 0.3311], ["Ru", "2a", 0, 0, 0]], "relaxed_in": "r²SCAN", "starting_structure": "a calculated one, made by putting other elements into a structure from the Materials Project or the Crystallography Open Database and relaxing it with the learned potential PET-OMat", "slab": {"atoms": 18, "thickness_A": 16.9, "surface_cell": {"a": 2.96, "b": 4.98, "gamma": 107.3}}}, "ground_state": {"method": "r²SCAN", "program": "dft", "energy_above_hull_meV_per_atom": 0, "magnetic_order": "none"}, "run_times": {"this_property": ["The learned potential PET-OMat, first guess at the structure, which DFT may not use (3 atoms): 9 s on 4 vCPUs (AMD EPYC).", "The learned potential PET-OMat, screening and relaxations of candidate slabs, 4 runs (at most 112 atoms): from 23 s (1 face) to 50 s (12 faces) on 16 vCPUs, summing to 2.3 min.", "r²SCAN relaxation in a fixed cell, 2 runs (cell with vacuum, 5 steps): 40 s (9 atoms, 169 k-points) and 3.1 min (21 atoms, 78 k-points) on 4 vCPUs (Intel Xeon).", "r²SCAN relaxation in a fixed cell (18 atoms, 81 k-points, cell with vacuum, 5 steps): 26 s on 16 vCPUs (Intel Xeon).", "r²SCAN relaxation in a fixed cell (18 atoms, 104 k-points, cell with vacuum, 5 steps): 4 s on one H100 GPU.", "r²SCAN single point, 3 runs: from 8 s (6 atoms, 2,535 k-points) to 34 s (18 atoms, 169 k-points, cell with vacuum) on 16 vCPUs, summing to 73 s.", "r²SCAN single point, 5 runs: from 58 s (3 atoms, 5,415 k-points) to 2.2 min (18 atoms, 209 k-points, cell with vacuum) on 4 vCPUs (Intel Xeon), summing to 6.9 min.", "Together these used 1.8 vCPU-hours and 4 s of an H100.", "These runs were for 4 cuts of its faces together."]}}